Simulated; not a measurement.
{"material": "amorphous SiO₂/largely crystalline HfO₂ with an oxide layer of 75% Sr and 25% Ba", "family": "dipole layers between amorphous silica and largely crystalline hafnia", "design": {"dopant": "Ba", "codopant": "Sr", "share": 75}, "added_cations_1e14_per_cm2": {"Ba": 1.81, "Sr": 5.44}, "method": "Learned potentials made this structure. NEP89 quenched the two films, and PET-MAD relaxed them, and then, with every mass set to 25 u, melted the middle of the stack at 5000 K, held it at 3200 K for 4.5 ps, cooled it to 1400 K in 9 ps and then to 100 K, and relaxed it. r²SCAN at 500 eV (PAW, Γ point, dipole correction) then relaxed it for up to 12 steps, towards 0.12 eV/Å. Atoms tagged 0 stayed where the potentials put them, and those tagged 2 moved as one body. The undoped stacks' and crystalline oxides' values were calculated beforehand in the DFT code, with the same PAW files. A threshold shift is the vacuum step of a blank, which is the same stack with a layer of HfO₂, less this stack's.", "check_against_measurements": "This method missed its check: for six elements, differences between mean shifts were 0.32 V off, where 0.25 was allowed and predicting no change gives 0.44. That supports a large change's direction, and not its size. The other quantities are unchecked. No measured shift was compared for Ba. Measured with Sr alone, in other stacks: the most negative of five caps of unknown dose (Kirsch et al., Applied Physics Letters, 2008), whose shifts were 0.25 to 0.6 V in size (Sivasubramani et al., VLSI Symposium 2007).", "limits": "There is no silicon channel, gate metal or fixed charge, and the layer was put at the interface by hand. The potentials have no explicit long-range electrostatics. PET-MAD's energies favour large dipoles more than r²SCAN's do, so it probably exaggerates differences between layers. The slab's free faces can set its gap. The melt's height is fixed by an assumed volume for each oxide, which the added thickness mostly repeats.", "note": "This is one small glass. Its step scatters from glass to glass by 0.6 to 1.2 V, depending on the layer, so only the mean of many is a prediction. A state's shares are as the DFT code divides it among the atoms, and another division would give other shares.", "zero_of_the_shifts": "The blank only adds HfO₂ to HfO₂, which should shift nothing, yet its vacuum step lies 0.26 ± 0.05 V from that of the stack with no layer, for an unknown cause. So the zero of these shifts is unsure by about that much, and those from the blank were mostly more negative than the measured ones.", "threshold_shift_of_all_cells_V": {"mean": -1.08, "standard_error": 0.088, "cells": 127, "mean_from_the_stack_with_no_layer": -0.823}, "r2SCAN": {"vacuum_step_hafnia_less_silica_eV": -0.236, "slab_gap_eV": 4.224, "highest_filled_state_shares": {"O": 0.95, "Si": 0.0, "Hf": 0.05, "Sr": 0.0, "Ba": 0.0}, "lowest_empty_state_shares": {"O": 0.61, "Si": 0.14, "Hf": 0.1, "Sr": 0.1, "Ba": 0.05}, "threshold_shift_V": -1.382, "largest_force_left_eV_per_angstrom": 0.692, "dopants": {"Ba": {"effective_coordination_number": 6.83, "oxygen_bond_angstrom": 2.855, "share_of_its_oxygens_on_Si": 0.31, "share_of_its_oxygens_on_Hf": 0.81}, "Sr": {"effective_coordination_number": 5.71, "oxygen_bond_angstrom": 2.559, "share_of_its_oxygens_on_Si": 0.45, "share_of_its_oxygens_on_Hf": 0.72}}, "Si_O_Si_bridges": 42, "oxygens_on_one_Si": 13, "O_O_bonds": 0}, "structure_from_the_learned_potentials": {"cell_angstrom": [10.5, 10.5, 30.0], "elements": "O O O O O O Si Si O Si Si O Si Si O O O Si O O O O O Si O Si O O O O O O Si O O Si Si Si O Si O O O O Si O O O Si O O Si Si Si O Si O O O Si O Si O O O Si O O O Si O O O Hf O Hf O O Hf O O O O O Hf Hf O O O O O O Hf O Hf O O O O Hf O O O O O O Hf Hf Hf Hf O O Hf O O O Hf Hf O O O Hf O O O Hf Hf Hf O Hf O O O Hf Hf O O Hf O O O O O Hf Sr O Ba O O O O O O Sr Sr O Sr Ba Sr Sr", "tags": "0100101101011100000011111000011001011101100101010000111000100011111111112112211222121222121121121111222111121211222221222121222221211211121121111111111111111111", "positions_angstrom": [[6.141, 8.973, 7.784], [8.175, 3.421, 11.204], [9.391, 1.949, 9.544], [10.166, 5.298, 6.738], [1.023, 7.742, 10.329], [6.963, 2.756, 8.897], [8.381, 3.206, 9.645], [0.459, 5.938, 17.069], [1.742, 6.793, 5.966], [4.088, 9.511, 11.17], [8.683, 5.002, 7.344], [9.091, 0.395, 11.625], [7.142, 4.001, 12.314], [6.205, 7.915, 12.147], [5.403, 3.307, 6.939], [3.148, 7.397, 8.143], [1.824, 9.548, 8.467], [3.17, 6.574, 6.738], [3.683, 3.306, 8.917], [4.172, 9.455, 9.534], [7.818, 7.866, 12.199], [7.731, 5.311, 13.057], [9.548, 6.098, 11.316], [2.705, 4.098, 10.128], [3.25, 8.26, 11.755], [0.199, 6.823, 6.489], [8.494, 9.266, 7.06], [4.538, 7.1, 6.01], [6.724, 8.22, 5.489], [2.635, 3.059, 11.401], [0.321, 4.045, 12.152], [7.877, 6.436, 7.123], [0.592, 8.653, 9.054], [1.237, 4.759, 9.894], [10.077, 9.801, 9.538], [9.062, 0.409, 9.991], [1.609, 8.036, 11.972], [5.34, 7.052, 15.137], [7.638, 0.006, 9.298], [8.737, 6.58, 12.664], [5.687, 9.384, 11.685], [3.407, 5.007, 6.99], [8.854, 4.558, 8.918], [1.546, 6.306, 12.152], [5.357, 8.448, 6.427], [4.038, 7.918, 15.611], [4.016, 9.436, 6.769], [3.623, 0.377, 11.819], [8.147, 7.855, 6.278], [7.968, 3.675, 6.659], [6.979, 1.038, 6.951], [7.304, 10.127, 7.772], [1.45, 2.99, 12.625], [5.172, 5.578, 10.421], [9.599, 7.021, 13.901], [4.506, 4.257, 7.906], [0.11, 7.644, 7.89], [5.345, 5.358, 8.819], [5.632, 7.558, 13.588], [3.329, 9.028, 8.218], [9.567, 7.525, 5.51], [6.842, 2.643, 7.287], [6.654, 2.787, 13.21], [9.996, 10.187, 13.923], [5.865, 4.411, 11.323], [0.012, 0.136, 12.484], [3.602, 5.344, 10.636], [0.34, 4.7, 16.031], [5.734, 6.964, 10.916], [0.52, 5.414, 11.276], [1.008, 9.622, 11.796], [0.802, 1.531, 12.628], [10.267, 3.574, 24.509], [7.998, 7.831, 17.483], [1.971, 7.823, 19.169], [10.265, 10.264, 22.984], [5.016, 9.146, 22.696], [7.04, 5.045, 20.811], [1.128, 2.798, 16.099], [5.015, 6.424, 22.497], [5.016, 3.894, 22.687], [6.764, 3.575, 24.507], [1.703, 0.45, 19.058], [8.515, 9.149, 22.691], [5.055, 9.777, 19.512], [6.766, 5.013, 22.977], [10.268, 6.38, 24.449], [10.263, 1.131, 24.461], [7.428, 1.446, 16.182], [1.515, 9.144, 22.692], [10.226, 4.9, 20.896], [2.986, 5.266, 20.751], [1.515, 7.672, 24.081], [3.377, 9.682, 20.841], [10.42, 8.513, 15.098], [8.516, 3.899, 22.695], [8.025, 5.912, 18.238], [4.618, 1.211, 19.428], [1.787, 3.029, 17.985], [2.943, 8.225, 17.312], [5.023, 1.173, 22.5], [8.516, 6.426, 22.494], [3.263, 8.82, 24.511], [6.682, 10.198, 20.795], [4.556, 7.998, 18.689], [0.267, 5.58, 18.624], [3.148, 1.54, 17.977], [1.516, 2.425, 24.086], [8.636, 6.145, 20.161], [5.015, 7.673, 24.084], [10.125, 1.668, 16.507], [4.891, 2.324, 17.041], [10.268, 5.011, 22.978], [3.266, 6.378, 24.453], [1.52, 6.421, 22.495], [10.264, 8.821, 24.508], [3.266, 10.258, 22.983], [5.653, 0.546, 16.577], [6.765, 6.381, 24.452], [6.766, 8.822, 24.51], [8.517, 1.179, 22.5], [1.49, 9.422, 20.26], [1.518, 3.892, 22.691], [9.355, 9.241, 18.375], [3.267, 3.572, 24.508], [3.267, 5.01, 22.978], [8.515, 7.676, 24.079], [5.017, 2.427, 24.082], [3.268, 1.13, 24.452], [8.575, 9.628, 20.163], [1.512, 1.172, 22.503], [6.723, 9.852, 17.939], [9.879, 7.115, 16.635], [6.766, 10.264, 22.985], [8.804, 0.456, 17.288], [10.305, 10.374, 20.93], [7.574, 7.872, 19.726], [8.516, 2.426, 24.086], [1.495, 8.169, 13.685], [10.239, 7.671, 20.561], [6.77, 1.132, 24.46], [5.39, 0.036, 14.756], [1.998, 6.457, 16.818], [1.267, 6.189, 20.29], [5.07, 6.199, 20.058], [2.513, 1.383, 16.04], [6.726, 4.093, 16.058], [8.636, 1.116, 19.221], [8.652, 9.322, 15.943], [3.963, 10.129, 17.51], [4.89, 5.509, 15.042], [1.467, 9.109, 16.238], [1.959, 3.353, 14.095], [0.35, 2.281, 20.089], [3.039, 10.139, 14.349], [6.629, 7.226, 16.104], [7.567, 0.353, 13.888], [6.61, 2.375, 20.487], [5.06, 2.009, 11.22], [2.482, 5.845, 14.466]]}, "structure_after_r2SCAN": {"cell_angstrom": [10.5, 10.5, 30.0], "elements": "O O O O O O Si Si O Si Si O Si Si O O O Si O O O O O Si O Si O O O O O O Si O O Si Si Si O Si O O O O Si O O O Si O O Si Si Si O Si O O O Si O Si O O O Si O O O Si O O O Hf O Hf O O Hf O O O O O Hf Hf O O O O O O Hf O Hf O O O O Hf O O O O O O Hf Hf Hf Hf O O Hf O O O Hf Hf O O O Hf O O O Hf Hf Hf O Hf O O O Hf Hf O O Hf O O O O O Hf Sr O Ba O O O O O O Sr Sr O Sr Ba Sr Sr", "tags": "0100101101011100000011111000011001011101100101010000111000100011111111112112211222121222121121121111222111121211222221222121222221211211121121111111111111111111", "positions_angstrom": [[6.141, 8.973, 7.784], [8.221, 3.38, 11.194], [9.391, 1.949, 9.544], [10.166, 5.298, 6.738], [1.056, 7.775, 10.307], [6.963, 2.756, 8.897], [8.36, 3.192, 9.631], [0.393, 5.622, 16.753], [1.742, 6.793, 5.966], [4.193, 9.604, 11.169], [8.683, 5.002, 7.344], [9.093, 0.358, 11.603], [7.153, 3.887, 12.27], [6.238, 7.788, 12.068], [5.403, 3.307, 6.939], [3.148, 7.397, 8.143], [1.824, 9.548, 8.467], [3.17, 6.574, 6.738], [3.683, 3.306, 8.917], [4.172, 9.455, 9.534], [7.858, 7.816, 12.082], [7.708, 5.289, 12.894], [9.587, 6.095, 11.152], [2.716, 3.969, 10.095], [3.296, 8.347, 11.767], [0.199, 6.823, 6.489], [8.494, 9.266, 7.06], [4.538, 7.1, 6.01], [6.724, 8.22, 5.489], [2.448, 2.854, 11.251], [0.273, 4.068, 12.088], [7.877, 6.436, 7.123], [0.592, 8.653, 9.054], [1.281, 4.728, 9.812], [10.077, 9.801, 9.538], [9.05, 0.414, 9.974], [1.659, 8.038, 11.887], [5.394, 6.791, 14.993], [7.638, 0.006, 9.298], [8.753, 6.499, 12.504], [5.758, 9.265, 11.63], [3.407, 5.007, 6.99], [8.854, 4.558, 8.918], [1.596, 6.29, 12.006], [5.357, 8.448, 6.427], [4.05, 7.606, 15.477], [4.016, 9.436, 6.769], [3.835, 0.445, 11.938], [8.147, 7.855, 6.278], [7.968, 3.675, 6.659], [6.979, 1.038, 6.951], [7.304, 10.127, 7.772], [1.358, 2.948, 12.47], [5.177, 5.353, 10.458], [9.606, 6.857, 13.782], [4.506, 4.257, 7.906], [0.11, 7.644, 7.89], [5.345, 5.358, 8.819], [5.724, 7.491, 13.544], [3.329, 9.028, 8.218], [9.567, 7.525, 5.51], [6.842, 2.643, 7.287], [6.881, 2.816, 13.392], [9.939, 10.0, 13.836], [5.806, 4.148, 11.367], [-0.006, 0.103, 12.473], [3.609, 5.163, 10.738], [0.076, 4.472, 15.645], [5.748, 6.745, 10.961], [0.554, 5.393, 11.154], [1.096, 9.686, 11.798], [0.629, 1.564, 12.764], [9.629, 3.299, 24.196], [8.013, 7.67, 17.313], [1.598, 7.464, 18.774], [9.627, 9.989, 22.67], [4.378, 8.871, 22.383], [6.423, 4.844, 20.454], [1.091, 2.641, 15.697], [4.377, 6.149, 22.184], [4.378, 3.619, 22.374], [6.126, 3.3, 24.193], [1.198, 0.268, 18.562], [7.877, 8.874, 22.378], [4.246, 9.611, 19.599], [6.128, 4.738, 22.664], [9.63, 6.105, 24.136], [9.625, 0.856, 24.147], [7.402, 1.274, 15.976], [0.877, 8.869, 22.379], [9.643, 4.68, 20.53], [2.417, 4.856, 20.505], [0.877, 7.397, 23.767], [2.521, 9.417, 20.508], [10.397, 8.33, 14.959], [7.878, 3.624, 22.381], [7.981, 5.695, 18.017], [3.916, 1.064, 19.383], [1.72, 2.882, 17.529], [2.823, 7.918, 17.123], [4.385, 0.898, 22.186], [7.878, 6.151, 22.181], [2.625, 8.545, 24.198], [6.052, 10.006, 20.483], [4.244, 7.822, 18.644], [0.263, 5.059, 18.246], [2.851, 1.245, 17.672], [0.878, 2.15, 23.772], [8.092, 5.988, 20.001], [4.377, 7.398, 23.77], [10.081, 1.512, 16.052], [4.868, 2.079, 17.128], [9.63, 4.736, 22.664], [2.628, 6.102, 24.139], [0.882, 6.146, 22.181], [9.626, 8.546, 24.194], [2.628, 9.983, 22.669], [5.65, 0.415, 16.531], [6.127, 6.106, 24.138], [6.128, 8.547, 24.196], [7.879, 0.904, 22.186], [0.615, 9.11, 19.598], [0.88, 3.617, 22.377], [9.408, 9.153, 18.262], [2.629, 3.296, 24.194], [2.629, 4.735, 22.664], [7.877, 7.401, 23.766], [4.379, 2.152, 23.768], [2.63, 0.854, 24.139], [7.927, 9.706, 19.711], [0.874, 0.897, 22.189], [6.899, 9.7, 17.691], [9.879, 6.908, 16.488], [6.128, 9.989, 22.671], [8.822, 0.344, 17.019], [9.686, 10.133, 20.622], [7.353, 7.77, 19.351], [7.878, 2.151, 23.773], [1.464, 8.054, 13.576], [9.872, 7.352, 20.194], [6.132, 0.857, 24.146], [5.288, 0.186, 14.631], [1.922, 6.154, 16.446], [0.783, 5.893, 19.958], [4.408, 5.806, 19.754], [2.557, 1.262, 15.596], [7.442, 4.095, 15.827], [8.352, 1.128, 18.869], [8.65, 9.11, 15.79], [3.869, 9.896, 17.364], [5.023, 5.249, 14.829], [1.466, 8.932, 16.1], [2.108, 3.362, 13.835], [0.128, 2.174, 19.929], [3.089, 9.769, 14.219], [6.662, 7.018, 15.965], [7.46, 0.007, 13.695], [6.03, 2.246, 20.115], [4.483, 2.266, 13.403], [2.596, 5.77, 14.174]]}, "run_times": ["melt and quench of 2 cells with the learned potential PET-MAD, 64 runs (160 atoms): 2,636 to 7,212 s each on 4 vCPUs (AMD EPYC, Intel Xeon).", "r²SCAN relaxation, 127 runs (160 atoms): 93 to 1,221 s each on 16 vCPUs (AMD EPYC, Intel Xeon).", "HSE06 single point, 4 runs (160 atoms): 686 to 1,504 s each on 16 vCPUs (AMD EPYC, Intel Xeon)."]}